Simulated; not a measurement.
{"formula": "Sm2SCl4", "space_group": "C2/c", "property": "band gap under pressure", "method": {"name": "r²SCAN, from cells of slightly less and more volume with the shape and atoms relaxed, at 0 K", "program": "our DFT code", "known_error": "In our tests of r²SCAN on nine mostly stiff crystals without moments, the gap's dE/d ln V was on average 1.0 eV from the measured one and its dE/dP 7 meV per GPa, though a soft crystal's error per GPa can be many times that; none of those tests used our PAW files with 4f in the core."}, "notes": ["With 4f held in the core, the band edges are those of the other electrons, and the real crystal may have a 4f level between them.", "The remaining notes are on the crystal's structure and ground state.", "Sm is calculated as trivalent, with its 4f electrons held in the core, so their moment and levels are left out. Its PAW file is pslibrary's, regenerated with an added f projector that was set by agreement with VASP.", "Sm's empty 4f level may really lie below the conduction band, and narrow the gap.", "The gap in r²SCAN is usually too narrow, unless a real 4f level lies inside it."], "caution": "Some of these results are doubtful; see the notes after them.", "values": {"gap_slope_with_pressure_meV_per_GPa": 3.7, "gap_slope_with_log_volume_eV": -0.19, "least_direct_gap_slope_with_log_volume_eV": -0.3, "hydrostatic_bulk_modulus_GPa": 52.5}, "structure": {"cell": {"a": 15.259, "b": 6.429, "c": 7.032, "beta": 98.06}, "sites": [["Sm", "8f", 0.1073, 0.2072, 0.0778], ["S", "4e", 0, 0.9347, 0.25], ["Cl", "8f", 0.0885, 0.3952, 0.4245], ["Cl", "8f", 0.2202, 0.0804, 0.8198]], "relaxed_in": "r²SCAN", "starting_structure": "a measured one from the Crystallography Open Database"}, "ground_state": {"method": "r²SCAN", "program": "our DFT code", "energy_above_hull_meV_per_atom": 2, "band_gap_eV": 3.91, "magnetic_order_without_4f_moments": "none"}, "notes_on_the_results": {"notes": ["With 2% less and more volume (steps of 0.02 in ln V), and the shape and atoms relaxed, the pressure changes by +1.12 and −0.98 GPa, which is a bulk modulus of 52.5 GPa. Each 1% of volume changes a by 0.45%, b by 0.38% and c by 0.17%, and the angles too.", "The r²SCAN gap changes by +2 meV when squeezed and by −5 meV when stretched, so dE/d ln V is −0.19 eV and dE/dP is 3.7 meV per GPa. The two sides differ, so that slope is rough.", "The least direct gap changes by +6 meV when squeezed and by −6 meV when stretched, so its dE/d ln V is −0.30 eV and its dE/dP is 5.6 meV per GPa.", "A slope of under 1 eV in the volume is within the method's error, so even its sign is unsure."]}, "run_times": {"this_property": ["Our DFT code, r²SCAN relaxation in a fixed cell, 9 runs (14 atoms, 120 k-points): from 10 s (3 steps) to 25 s (5 steps) on 16 vCPUs (AMD EPYC), summing to 2.7 min.", "Our DFT code, r²SCAN single point with band energies, 3 runs (14 atoms, bands at 47 k-points): from 8 s to 11 s (both of those: 30 k-points) on 16 vCPUs (AMD EPYC), summing to 28 s.", "Together these used 50 vCPU-minutes."]}}